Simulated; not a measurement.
{"sort": "ligand exchange on a hydrogen-ended face", "process": "Steps of this sort occur in a precursor's half-cycle of atomic layer deposition. These molecules and this surface are one of many combinations that were calculated for comparison, and need not be a working process.", "equation": "Si–H* + CoCp₂ → Si–Co(C₅H₅)* + CpH", "notation": "A star marks what is bound to the surface. Cp is cyclopentadienyl.", "molecules": ["CoCp₂, bis(cyclopentadienyl)cobalt", "CpH, cyclopentadiene"], "series": [{"series": "on several surfaces: CoCp₂ binds at X–H and loses Cp as CpH", "what_changes": "the surface"}, {"what_changes": "the central atom M", "here": "Co"}, {"what_changes": "the ligand L", "here": "Cp"}, {"what_changes": "the rest of the precursor", "here": "CoCp₂"}], "method": {"slab": "The slab was cut from the bulk crystal, with 7 atomic layers and an H-capped back. The lowest 2 layers and their H are held. The cell has r²SCAN+rVV10's own lattice constants. This is the flat monohydride, whereas a wafer that was last cleaned in HF is rougher and richer in H. For this record DFT relaxed all but the 32 held atoms of the slab's 80 (Si₅₆H₂₄), in a periodic cell of 10.87 by 10.87 Å at 90° (1.18 nm²) that is 30 Å high.", "dft": "Plane-wave PAW DFT in our DFT code, with a cutoff of 510 eV (around which the plane waves fade out), a 2×2 mesh of k-points shifted from Γ by 0.5 and 0.5 of a step, Gaussian smearing of 0.01 eV and a dipole correction. Each gas is one molecule in a box, at the same cutoff. Structures were converged on r²SCAN+rVV10's own forces, to 0.03 eV/Å unless a doubt says otherwise, by our optimiser, in which a learned potential only chooses the next point. Each energy is then a single point with a search for lower electronic states, magnetic ones included. The values in HSE06-D3(BJ), rev-vdW-DF2, RPBE and ωB97M-V are such single points on r²SCAN+rVV10's structures, and not those methods' own minima or saddles. RPBE has no dispersion term, so can put a state that dispersion binds, as it does a large adsorbed molecule, far too high.", "search": "Paths were searched with the potential PET-MAD (PET-MAD-S 1.6, learned from r²SCAN without spin), with D3(BJ) added. From 2 choices of reacting atoms it relaxed 282 poses with the bonds half made, tried to climb from 34 of them to saddles, and drove the bonds from 20 other starts, and found 49 paths, repeats included. A second learned potential made 176 further searches for saddles and relaxed 200 poses of the adsorbed gas. The path that is given began as the second potential's proposal. 6 of the lowest paths were then tried in DFT. Each saddle has a negative curvature in DFT, and was followed down on both sides. A lower path, or another reaction altogether, may exist. Any barrier between the gas and the path's start wasn't searched for in DFT.", "clusters": "A value “on a cluster” is the slab's in HSE06-D3(BJ), plus the named method's less HSE06-D3(BJ)'s on C10H20CoSi4, which is cut from each structure around the reacting atoms, with H on its 8 cut bonds. A gas is its own cluster. Those runs are our DFT code's, all-electron and scalar-relativistic, with the functionals in x2c-TZVPPall with added diffuse functions, and with no counterpoise correction. Whatever the cluster leaves out, such as most of a molecule's binding by dispersion, stays the hybrid's.", "zero_point_terms": "They are harmonic, from the vibrations of 17 atoms at and around the reacting bonds, with all the others held. Each is for r²SCAN+rVV10's own states, and needn't suit a method whose value is between others. None is given for a value whose free molecule isn't wholly among those atoms. ", "warnings": "The optimiser's points go through the program's interface for dynamics, which can warn of a trajectory's energy whenever the search jumps to an unrelated structure. A real change of electronic state at a given structure shows against its single point, and is then listed as a doubt."}, "known_errors": ["This sort of step hasn't been checked against measurements. Where 17 of our saddles' energies from the gas were set against experiments, mostly for small molecules on silicon and metals, r²SCAN+rVV10 was off by 0.38 eV on average (70% of their mean size), and too low in 16. On the same structures the error was 0.30 eV (55%) in rev-vdW-DF2, 0.28 eV (51%) in RPBE.", "In 97 random steps of this kind, searched with one potential, a second search with twice the tries found a path more than 0.1 eV lower, or one with no barrier, in 16, where barriers averaged 0.9 eV. Three slower ones hadn't ended, and neither search can find a mechanism that wasn't among its routes.", "On our structures, mostly of non-metals, VASP's single points repeated 133 of r²SCAN+rVV10's barriers to 0.008 eV on average (1% of their mean size), and 159 reaction energies to 0.012 eV (1%). A finer k-mesh moved such values by under 0.01 eV on average (under 1%), and by 0.17 eV at most.", "Energies are electronic ones, extrapolated to no smearing, with no zero-point, thermal or entropy terms and no spin–orbit coupling. They hold for this slab and coverage, and the slab's size wasn't varied for this case."], "doubts": ["Some of these results are doubtful; see the notes after them."], "reacting_bonds": {"site_and_mechanism": "at a SiH bonded to three Si, with that group's own hydrogen", "bonds_to_form": ["H79–C92", "Co81–Si55"], "bonds_to_break": ["Si55–H79"], "bonds_free_to_break_or_stay": ["Co81–C92", "Co81–C93", "Co81–C94", "Co81–C95", "Co81–C96"]}, "outcome": "Two saddles were found on the path. The path's largest rise is from the adsorbed complex to the products apart.", "values": [{"quantity": "barrier", "definition": "The energy of saddle 1 less that of the adsorbed complex. It's the path's largest rise from a minimum to a later saddle. The path itself starts 0.04 eV above the latter, and no barrier between those two was calculated. In HSE06-D3(BJ), another of the path's saddles or minima gives a larger value, which is the one given.", "eV": {"HSE06-D3(BJ)": 1.19, "rev-vdW-DF2": 1.41, "RPBE": 1.52, "ωB97M-V on a cluster": null}, "zero_point_term_to_add_eV": {"r²SCAN+rVV10": -0.05}}, {"quantity": "saddle's energy from the gas", "definition": "The energy of saddle 1 less that of the reactants apart. It's negative where the saddle lies below the gas's level. In HSE06-D3(BJ), another of the path's saddles or minima gives a larger value, which is the one given.", "eV": {"HSE06-D3(BJ)": 0.6, "rev-vdW-DF2": 0.85, "RPBE": 1.79, "ωB97M-V on a cluster": null}}, {"quantity": "reverse barrier", "definition": "The energy of saddle 1 less that of intermediate 1. It's the largest such rise on the way back from the path's end. In HSE06-D3(BJ), another of the path's saddles or minima gives a larger value, which is the one given.", "eV": {"HSE06-D3(BJ)": 0.32, "rev-vdW-DF2": 0.9, "RPBE": 0.47, "ωB97M-V on a cluster": null}, "zero_point_term_to_add_eV": {"r²SCAN+rVV10": -0.05}}, {"quantity": "largest rise", "definition": "Each method's own largest rise from one state to a later one, between the reactants and the products, among the states that it calculated. In r²SCAN+rVV10 it's from the adsorbed complex to the products apart.", "eV": {"r²SCAN+rVV10": 1.63, "HSE06-D3(BJ)": 1.19, "rev-vdW-DF2": 2.05, "RPBE": 1.79, "ωB97M-V on a cluster": null}, "agreement": "The slab's 3 methods with dispersion span 0.86 eV, or 53% of r²SCAN+rVV10's value.", "zero_point_term_to_add_eV": {"r²SCAN+rVV10": 0.03}}, {"quantity": "adsorption energy", "definition": "The energy of the adsorbed complex less that of the reactants apart. It's negative where the gas binds, before it reacts. Only places near the reacting sites were searched.", "eV": {"r²SCAN+rVV10": -0.53, "HSE06-D3(BJ)": -0.6, "rev-vdW-DF2": -0.57, "RPBE": 0.27, "ωB97M-V on a cluster": -0.57}, "agreement": "The slab's 3 methods with dispersion agree on the sign, and span 0.07 eV, or 13% of r²SCAN+rVV10's value. RPBE, without dispersion, has the opposite sign to r²SCAN+rVV10."}, {"quantity": "reaction energy", "definition": "The energy of the products apart less that of the reactants apart. It's negative where the step releases energy. The surface after was relaxed from this path's end, and may not be in its lowest form.", "eV": {"r²SCAN+rVV10": 1.11, "HSE06-D3(BJ)": 0.48, "rev-vdW-DF2": 1.49, "RPBE": 1.29, "ωB97M-V on a cluster": null}, "agreement": "The slab's 3 methods with dispersion agree on the sign, and span 1.01 eV, or 91% of r²SCAN+rVV10's value. RPBE, without dispersion, has the same sign as r²SCAN+rVV10."}, {"quantity": "reaction energy to the lowest product found", "definition": "The same equation's energy, to the lowest product of a separate search over sites and conformers, which a learned potential proposed and DFT relaxed. No path to that product was calculated. This case's series take this value. Its route or site, before it relaxed: at a SiH bonded to three Si, with that group's own hydrogen. In it Si55 is bonded to Si42, Co81, Si47 and Si54; Co81 is bonded to C96, C95, C94, C92, C93, Si55, Si42 and Si50. Its total moment in r²SCAN+rVV10 is 1.0 μB, unlike that of the surface after the step. It's the lower of the two in r²SCAN+rVV10, but in HSE06-D3(BJ) the product of the plain reaction energy lies lower.", "eV": {"r²SCAN+rVV10": 0.48, "HSE06-D3(BJ)": 0.56, "rev-vdW-DF2": 0.34, "RPBE": 0.82}, "agreement": "The slab's 3 methods with dispersion agree on the sign, and span 0.22 eV, or 46% of r²SCAN+rVV10's value. RPBE, without dispersion, has the same sign as r²SCAN+rVV10."}, {"quantity": "reaction energy before anything leaves", "definition": "The energy of the path's end less that of the reactants apart.", "eV": {"r²SCAN+rVV10": 0.2, "HSE06-D3(BJ)": 0.28, "rev-vdW-DF2": 0.12, "RPBE": 1.39, "ωB97M-V on a cluster": 0.55}, "agreement": "The slab's 3 methods with dispersion agree on the sign, and span 0.16 eV, or 80% of r²SCAN+rVV10's value. RPBE, without dispersion, has the same sign as r²SCAN+rVV10."}, {"quantity": "desorption energy of what leaves", "definition": "The energy of the products apart less that of the path's end. It includes the surface's relaxation afterwards, and no barrier to it was searched for.", "eV": {"r²SCAN+rVV10": 0.91, "HSE06-D3(BJ)": 0.2, "RPBE": -0.1, "ωB97M-V on a cluster": null}, "zero_point_term_to_add_eV": {"r²SCAN+rVV10": 0.0}}], "rate_constants": {"about": "log₁₀ of rates in s⁻¹ over one saddle at one site, by harmonic transition-state theory. Each takes its method's energies, and r²SCAN+rVV10's quantum vibrations of the atoms that the zero-point terms cover, with those under 50 cm⁻¹ raised to that. The spread is that of the methods with dispersion. It isn't the whole error, since tunnelling, other paths, anharmonic motion and the other atoms' entropy are left out. None is given where a barrier is too low for the theory, or from a molecule that the method binds by under 3kT. They haven't been checked against measurements, and aren't rates of growth or etching.", "tables": [{"of": "From the adsorbed complex over saddle 1. The molecule can desorb instead, so this doesn't rank gases by how readily they react. In HSE06-D3(BJ) another saddle or minimum gives a larger rise, so there the step is probably slower. The products lie above this saddle, so the whole step can be far slower. ", "rates": [{"log10_per_second": {"RPBE": null}, "spread_in_decades": 5.0}, {"celsius": 200, "log10_per_second": {"r²SCAN+rVV10": -1.1, "HSE06-D3(BJ)": 2.4, "rev-vdW-DF2": -1.5, "RPBE": null}, "spread_in_decades": 3.9}, {"celsius": 300, "log10_per_second": {"r²SCAN+rVV10": 1.4, "HSE06-D3(BJ)": 4.3, "rev-vdW-DF2": 1.0, "RPBE": null}, "spread_in_decades": 3.3}, {"celsius": 400, "log10_per_second": {"r²SCAN+rVV10": 3.2, "HSE06-D3(BJ)": 5.6, "RPBE": null}}]}, {"of": "Backwards from intermediate 1 over saddle 1. The molecule can desorb instead, so this doesn't rank gases by how readily they react. In HSE06-D3(BJ) another saddle or minimum gives a larger rise, so there the step is probably slower. ", "rates": [{"log10_per_second": {"RPBE": null}, "spread_in_decades": 9.0}, {"celsius": 200, "log10_per_second": {"r²SCAN+rVV10": 5.0, "HSE06-D3(BJ)": 11.2, "rev-vdW-DF2": 4.1, "RPBE": null}, "spread_in_decades": 7.1}, {"celsius": 300, "log10_per_second": {"r²SCAN+rVV10": 6.5, "HSE06-D3(BJ)": 11.6, "rev-vdW-DF2": 5.7, "RPBE": null}, "spread_in_decades": 5.9}, {"celsius": 400, "log10_per_second": {"r²SCAN+rVV10": 7.5, "HSE06-D3(BJ)": 11.9, "rev-vdW-DF2": 6.9, "RPBE": null}, "spread_in_decades": 5.0}]}]}, "notes": ["In HSE06-D3(BJ) the atoms' moments differ much from r²SCAN+rVV10's in saddle 1.", "ωB97M-V on a cluster gave no energy for saddle 1 and the surface after the step. A closed shell or a doublet on the cluster can't stand for the slab's spin."], "states": {"about": "All of these are r²SCAN+rVV10's, unless a key names another method. An atom's number is its place in the cell, and a bonded neighbour is any atom within about 1.3 times the sum of the covalent radii, which at a saddle can be a mere contact. Energies count from the surface before the step, with any arriving gas far away. An imaginary wavenumber is from DFT's curvature along a direction that the optimiser's model gave, so its size is a lower limit. Stiff vibrations are the harmonic ones above 1300 cm⁻¹, of the atoms around the reacting bonds alone. Bader's charges are left out where their basins were doubtful, and on a slab with covalent bonds between like atoms, where their signs can mislead. Löwdin's are on another scale, and are too positive by the electrons that their orbitals miss, as their mean shows. Atoms' moments are Hirshfeld's. A slab's gap and edges are those of the whole thin slab at its k-points, surface states and underside included, so they aren't the material's own. Those points omit Γ, so they can overstate even the slab's gap, and serve only to compare states. Where a molecule has no bound empty level, its LUMO is a state of its box. The dipole is the whole cell's, and is positive where its positive end is on top.", "in_order": [{"state": "the surface before the step", "is": "a minimum", "lengths_Å": {"Si55–H79": 1.49}, "stiff_vibrations_per_cm": [2154, 2161], "bonded_neighbours_Å": {"Si55": "H79 1.49, Si42 2.36, Si47 2.36, Si54 2.41", "H79": "Si55 1.49"}, "loewdin_charges_e": {"Si55": 0.15, "H79": -0.04, "mean of all atoms": 0.04}, "gap_eV": {"r²SCAN+rVV10": 1.69, "HSE06-D3(BJ)": 2.12}, "band_edges_from_the_vacuum_eV": {"r²SCAN+rVV10": {"highest_filled": -5.24, "lowest_empty": -3.56}, "HSE06-D3(BJ)": {"highest_filled": -5.49, "lowest_empty": -3.37}}, "dipole_e_Å": 0.04}, {"state": "the arriving gas", "is": "a molecule of CoC₁₀H₁₀", "lengths_Å": {"Co81–C92": 2.09, "Co81–C93": 2.07, "Co81–C94": 2.12, "Co81–C95": 2.06, "Co81–C96": 2.11}, "bonded_neighbours_Å": {"Co81": "10 C at 2.06 to 2.12", "C92": "H97 1.08, C96 1.41, C93 1.44, Co81 2.09", "C93": "H98 1.08, C94 1.41, C92 1.44, Co81 2.07", "C94": "H99 1.08, C93 1.41, C95 1.43, Co81 2.12", "C96": "H101 1.08, C92 1.41, C95 1.43, Co81 2.11"}, "loewdin_charges_e": {"Co81": 0.96, "C92": -0.22, "C93": -0.21, "C94": -0.23, "C95": -0.21, "C96": -0.23, "mean of all atoms": 0.04}, "moments_muB": {"molecule": 1.0}, "homo_lumo_gap_eV": {"r²SCAN+rVV10": 0.87, "HSE06-D3(BJ)": 2.43}}, {"state": "the adsorbed complex", "is": "a minimum off the path, the lowest that was found with the gas whole, which may lie at another site", "energy_eV": -0.53, "lengths_Å": {"Co81–C92": 2.07, "Co81–C93": 2.11, "Co81–C94": 2.05, "Co81–C95": 2.1, "Co81–C96": 2.08, "H87–H79": 2.48, "C82–H79": 2.93}, "bonded_neighbours_Å": {"H79": "Si55 1.49", "Co81": "10 C at 2.05 to 2.11", "C82": "H87 1.08, C86 1.41, C83 1.44, Co81 2.08", "H87": "C82 1.08", "C92": "H97 1.08, C93 1.41, C96 1.44, Co81 2.07", "C93": "H98 1.08, C92 1.41, C94 1.43, Co81 2.11", "C94": "H99 1.08, C93 1.43, C95 1.43, Co81 2.05", "C96": "H101 1.08, C95 1.41, C92 1.44, Co81 2.08"}, "loewdin_charges_e": {"H79": -0.07, "Co81": 0.96, "C82": -0.2, "H87": 0.21, "C92": -0.2, "C93": -0.22, "C94": -0.2, "C95": -0.22, "C96": -0.2, "mean of all atoms": 0.04}, "moments_muB": {"cell": 1.0, "Co81": 0.71}, "gap_eV": {"r²SCAN+rVV10": 0.01, "HSE06-D3(BJ)": 0.61}, "dipole_e_Å": 0.45}, {"state": "the path's start", "is": "a minimum", "energy_eV": -0.49, "lengths_Å": {"H79–C92": 2.99, "Co81–Si55": 4.67, "Si55–H79": 1.49, "Co81–C92": 2.05, "Co81–C93": 2.11, "Co81–C94": 2.06, "Co81–C95": 2.08, "Co81–C96": 2.1}}, {"state": "saddle 1", "is": "a saddle", "lengths_Å": {"H79–C92": 2.54, "Co81–Si55": 3.31, "Si55–H79": 1.53, "Co81–C92": 2.19, "Co81–C93": 2.04, "Co81–C94": 2.64, "Co81–C95": 3.1, "Co81–C96": 2.85}, "angles_deg": {"Si55–H79–C92": 129, "Co81–C92–H79": 46, "H79–Si55–Co81": 15, "C92–Co81–Si55": 82, "C93–Co81–Si55": 82, "C94–Co81–Si55": 114, "C95–Co81–Si55": 127, "C96–Co81–Si55": 111}, "imaginary_wavenumber_per_cm": 107, "bonded_neighbours_Å": {"Si55": "H79 1.53, Si42 2.36, Si47 2.36, Si54 2.39", "H79": "Si55 1.53", "Co81": "C93 2.04, C84 2.06, C82 2.09, C85 2.11, C83 2.11, C86 2.12, C92 2.19", "C92": "H97 1.08, C96 1.42, C93 1.43, Co81 2.19", "C93": "H98 1.08, C94 1.43, C92 1.43, Co81 2.04", "C94": "H99 1.08, C95 1.40, C93 1.43", "C96": "H101 1.08, C95 1.40, C92 1.42"}, "loewdin_charges_e": {"Si55": 0.14, "H79": -0.12, "Co81": 0.95, "C92": -0.29, "C93": -0.3, "C94": -0.13, "C95": -0.21, "C96": -0.12, "mean of all atoms": 0.04}, "moments_muB": {"cell": 1.0, "Co81": 0.98}, "gap_eV": {"r²SCAN+rVV10": 0.85, "HSE06-D3(BJ)": 1.45}, "dipole_e_Å": 0.17}, {"state": "intermediate 1", "is": "a minimum", "energy_eV": 0.03, "lengths_Å": {"H79–C92": 2.42, "Co81–Si55": 2.31, "Si55–H79": 1.82, "Co81–C92": 2.15, "Co81–C93": 2.09, "Co81–C94": 2.96, "Co81–C95": 3.41, "Co81–C96": 3.02}, "bonded_neighbours_Å": {"Si55": "H79 1.82, Co81 2.31, Si47 2.40, Si42 2.41, Si54 2.41", "H79": "Co81 1.48, Si55 1.82", "Co81": "H79 1.48, C82 2.08, C93 2.09, C85 2.10, C86 2.11, C83 2.11, C84 2.12, C92 2.15, Si55 2.31", "C92": "H97 1.08, C96 1.42, C93 1.44, Co81 2.15", "C93": "H98 1.08, C94 1.44, C92 1.44, Co81 2.09", "C94": "H99 1.08, C95 1.39, C93 1.44", "C96": "H101 1.08, C95 1.40, C92 1.42"}, "loewdin_charges_e": {"Si55": 0.07, "H79": -0.07, "Co81": 0.88, "C92": -0.24, "C93": -0.26, "C94": -0.14, "C95": -0.18, "C96": -0.14, "mean of all atoms": 0.04}, "moments_muB": {"cell": 1.0, "Co81": 0.61, "C96": 0.22, "C94": 0.2}, "gap_eV": {"r²SCAN+rVV10": 1.44, "HSE06-D3(BJ)": 2.07}, "dipole_e_Å": 0.41, "other_bonds_since_the_reactants": "H79–Co81 formed"}, {"state": "saddle 2", "is": "a saddle", "energy_eV": 0.35, "lengths_Å": {"H79–C92": 1.56, "Co81–Si55": 2.29, "Si55–H79": 2.44, "Co81–C92": 2.06, "Co81–C93": 2.09, "Co81–C94": 2.98, "Co81–C95": 3.39, "Co81–C96": 2.95}, "angles_deg": {"Si55–H79–C92": 104, "Co81–C92–H79": 45, "H79–Si55–Co81": 36, "C92–Co81–Si55": 95, "C93–Co81–Si55": 92, "C94–Co81–Si55": 117, "C95–Co81–Si55": 131, "C96–Co81–Si55": 122}, "imaginary_wavenumber_per_cm": 715, "bonded_neighbours_Å": {"Si55": "Co81 2.29, Si47 2.40, Si42 2.40, Si54 2.42", "H79": "Co81 1.47", "Co81": "H79 1.47, C92 2.06, C82 2.06, C83 2.07, C93 2.09, C86 2.11, C84 2.11, C85 2.12, Si55 2.29", "C92": "H97 1.09, C93 1.46, C96 1.47, Co81 2.06", "C93": "H98 1.08, C94 1.43, C92 1.46, Co81 2.09", "C94": "H99 1.08, C95 1.41, C93 1.43", "C96": "H101 1.08, C95 1.38, C92 1.47"}, "loewdin_charges_e": {"Si55": -0.02, "H79": 0.04, "Co81": 0.83, "C92": -0.2, "C93": -0.25, "C94": -0.11, "C95": -0.16, "C96": -0.13, "mean of all atoms": 0.04}, "moments_muB": {"cell": 1.0, "Co81": 0.48, "C96": 0.26, "C94": 0.26}, "gap_eV": {"r²SCAN+rVV10": 1.27, "HSE06-D3(BJ)": 1.99}, "dipole_e_Å": 0.53, "other_bonds_since_the_reactants": "H79–Co81 formed"}, {"state": "the path's end", "is": "a minimum", "energy_eV": 0.2, "lengths_Å": {"H79–C92": 1.19, "Co81–Si55": 2.29, "Si55–H79": 2.83, "Co81–C92": 2.18, "Co81–C93": 2.08, "Co81–C94": 3.02, "Co81–C95": 3.52, "Co81–C96": 3.15}, "bonded_neighbours_Å": {"Si55": "Co81 2.29, Si42 2.40, Si47 2.40, Si54 2.42", "H79": "C92 1.19, Co81 1.67", "Co81": "H79 1.67, C83 2.04, C82 2.07, C93 2.08, C84 2.09, C85 2.11, C86 2.12, C92 2.18, Si55 2.29", "C92": "H97 1.10, H79 1.19, C96 1.48, C93 1.50, Co81 2.18", "C93": "H98 1.08, C94 1.40, C92 1.50, Co81 2.08", "C94": "H99 1.08, C93 1.40, C95 1.42"}, "loewdin_charges_e": {"Si55": -0.08, "H79": 0.15, "Co81": 0.82, "C92": -0.24, "C93": -0.25, "C94": -0.1, "C95": -0.14, "C96": -0.13, "mean of all atoms": 0.04}, "moments_muB": {"cell": 1.0, "Co81": 0.66, "C96": 0.19, "C94": 0.19}, "gap_eV": {"r²SCAN+rVV10": 1.34, "HSE06-D3(BJ)": 2.08}, "dipole_e_Å": 0.56, "other_bonds_since_the_reactants": "H79–Co81 formed"}, {"state": "the surface after the step", "is": "a minimum", "lengths_Å": {"Co81–Si55": 2.29}, "stiff_vibrations_per_cm": [2139], "bonded_neighbours_Å": {"Si55": "Co81 2.29, Si47 2.36, Si42 2.37, Si54 2.41", "Co81": "C84 2.13, C85 2.16, C83 2.18, C86 2.23, C82 2.25, Si55 2.29"}, "loewdin_charges_e": {"Si55": -0.28, "Co81": 1.0, "mean of all atoms": 0.04}, "moments_muB": {"cell": 3.0, "Co81": 2.5}, "gap_eV": {"r²SCAN+rVV10": 0.94, "HSE06-D3(BJ)": 2.09}, "band_edges_from_the_vacuum_eV": {"r²SCAN+rVV10": {"highest_filled": -4.81, "lowest_empty": -3.87}, "HSE06-D3(BJ)": {"highest_filled": -5.05, "lowest_empty": -2.96}}, "dipole_e_Å": 0.32}, {"state": "the leaving gas", "is": "a molecule of C₅H₆", "lengths_Å": {"H79–C92": 1.1}, "bonded_neighbours_Å": {"H79": "C92 1.10", "C92": "H97 1.10, H79 1.10, C96 1.50, C93 1.50", "C93": "H98 1.08, C94 1.35, C92 1.50", "C94": "H99 1.08, C93 1.35, C95 1.46", "C96": "H101 1.08, C95 1.35, C92 1.50"}, "loewdin_charges_e": {"H79": 0.23, "C92": -0.28, "C93": -0.14, "C94": -0.14, "C95": -0.14, "C96": -0.14, "mean of all atoms": 0.04}, "homo_lumo_gap_eV": {"r²SCAN+rVV10": 4.15, "HSE06-D3(BJ)": 5.0}}]}, "structures": {"about": "Positions in Å of the reacting groups and the atoms that hold them, with the vacuum along +z. The slab is periodic in its plane, so two bonded atoms may be printed a cell apart. The minima and saddles are r²SCAN+rVV10's."}, "notes_on_the_results": {"doubts": ["The total spin changes between the path's end and the products apart. The crossing between the spin states wasn't calculated, and may lie higher or slow the step.", "This path's product lies 0.6 eV above the lowest that was found in r²SCAN+rVV10, so the rise to it is this path's alone, and the step's may be far lower.", "The program warned of the electronic state or energy of the surface after the step (changed spin)."]}, "run_times": ["search for the step's paths with the learned potential PET-MAD and D3(BJ) (101 atoms): 4,382 s on 16 vCPUs (Intel Xeon).", "first guesses at the step's saddles with the learned potential PET-MAD and D3(BJ) (101 atoms): 385 s on 16 vCPUs (AMD EPYC).", "searches for saddles and their ends with a learned potential, and not DFT, 3 runs (101 atoms): 14 to 372 s each on one shared H100.", "turning groups about their bonds, with no energies: 2 s on 4 vCPUs (AMD EPYC).", "relaxations with a learned potential, and not DFT, 2 runs (90 to 101 atoms): 35 to 40 s each on one shared H100.", "checks of the proposed structures with the learned potential PET-MAD and D3(BJ), 2 runs (101 atoms): 58 to 510 s each on 8 vCPUs (Intel Xeon).", "r²SCAN+rVV10 relaxation in our DFT code, with the learned potential PET-MAD choosing the steps, 9 runs (80 to 101 atoms): 33 to 1,219 s each on 16 vCPUs (AMD EPYC, Intel Xeon).", "r²SCAN+rVV10 single point in our DFT code, with a search for lower electronic states, 14 runs (80 to 101 atoms): 61 to 1,125 s each on 16 vCPUs (AMD EPYC, Intel Xeon, Intel Xeon 6975P-C).", "r²SCAN+rVV10 relaxation of a molecule in our DFT code, with the learned potential PET-MAD choosing the steps (21 atoms): 68 s on 16 vCPUs (AMD EPYC).", "r²SCAN+rVV10 single point of a molecule in our DFT code, with a search for lower electronic states (21 atoms): 27 s on 16 vCPUs (AMD EPYC).", "r²SCAN+rVV10 search for saddles and their ends in our DFT code, with the learned potential PET-MAD choosing the steps, 3 runs (101 atoms): 7,043 to 9,783 s each on 16 vCPUs (Intel Xeon).", "search for the lowest product with the learned potential PET-MAD and D3(BJ) (101 atoms): 287 s on 16 vCPUs (Intel Xeon).", "r²SCAN+rVV10 relaxation of a molecule in our DFT code, with the learned potential PET-MAD choosing the steps, 2 runs (11 atoms): 17 to 18 s each on 8 vCPUs (AMD EPYC).", "r²SCAN+rVV10 single point of a molecule in our DFT code, with a search for lower electronic states, 2 runs (11 atoms): 32 to 80 s each on 8 vCPUs (AMD EPYC, Intel Xeon).", "rev-vdW-DF2 single point in our DFT code, with a search for lower electronic states, 3 runs (80 to 101 atoms): 32 to 167 s each on 16 vCPUs (AMD EPYC, Intel Xeon).", "RPBE single point in our DFT code, with a search for lower electronic states, 3 runs (80 to 101 atoms): 24 to 156 s each on 16 vCPUs (AMD EPYC, Intel Xeon).", "HSE06-D3(BJ) single point in our DFT code, with a search for lower electronic states (90 atoms): 739 s on 16 vCPUs (Intel Xeon).", "rev-vdW-DF2 single point of a molecule in our DFT code, with a search for lower electronic states (21 atoms): 26 s on 16 vCPUs (AMD EPYC).", "RPBE single point of a molecule in our DFT code, with a search for lower electronic states (21 atoms): 19 s on 16 vCPUs (AMD EPYC).", "HSE06-D3(BJ) single point of a molecule in our DFT code, with a search for lower electronic states (21 atoms): 13 s on one H200.", "rev-vdW-DF2 single point of a molecule in our DFT code, with a search for lower electronic states (11 atoms): 28 s on 8 vCPUs (Intel Xeon).", "RPBE single point of a molecule in our DFT code, with a search for lower electronic states (11 atoms): 20 s on 8 vCPUs (Intel Xeon).", "HSE06-D3(BJ) single point of a molecule in our DFT code, with a search for lower electronic states (11 atoms): 18 s on 8 vCPUs (AMD EPYC).", "HSE06-D3(BJ) single point in our DFT code, with a search for lower electronic states (80 atoms): 20 s on one H200.", "rev-vdW-DF2 single points on 5 structures in our DFT code, with a search for lower electronic states (101 atoms): 890 s on 16 vCPUs (Intel Xeon).", "RPBE single points on 5 structures in our DFT code, with a search for lower electronic states (101 atoms): 616 s on 16 vCPUs (AMD EPYC).", "HSE06-D3(BJ) single points on 5 structures in our DFT code, with a search for lower electronic states (101 atoms): 141 s on one H100.", "r²SCAN+rVV10 force constants by finite differences in our DFT code, 8 runs (21 to 101 atoms): 232 to 3,541 s each on 16 vCPUs (AMD EPYC, Intel Xeon).", "r²SCAN+rVV10 force constants by finite differences in our DFT code (11 atoms): 193 s on 8 vCPUs (AMD EPYC).", "HSE06-D3(BJ) single point in our DFT code, with a search for lower electronic states (101 atoms): 19 s on one H100.", "ωB97M-V single point in our DFT code, with a search for lower electronic states (101 atoms): 112 s on one H100.", "single points of a molecule or a capped cluster in HSE06-D3(BJ), ωB97M-V, r²SCAN+rVV10, in a triple-zeta basis, in our DFT code, 7 runs (11 to 35 atoms): 8 to 707 s each on 8 vCPUs (AMD EPYC, Intel Xeon)."]}